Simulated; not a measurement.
{"material": "amorphous SiO₂/largely crystalline HfO₂ with an oxide layer of 75% Ge and 25% Dy", "family": "dipole layers between amorphous silica and largely crystalline hafnia", "design": {"dopant": "Dy", "codopant": "Ge", "share": 75}, "added_cations_1e14_per_cm2": {"Dy": 1.81, "Ge": 5.44}, "method": "Learned potentials made this structure. NEP89 quenched the two films, and PET-MAD relaxed them, and then, with every mass set to 25 u, melted the middle of the stack at 5000 K, held it at 3200 K for 4.5 ps, cooled it to 1400 K in 9 ps and then to 100 K, and relaxed it. r²SCAN in our DFT code at 500 eV (PAW, Γ point, dipole correction) then relaxed it for up to 12 steps, towards 0.12 eV/Å. Atoms tagged 0 stayed where the potentials put them, and those tagged 2 moved as one body. The undoped stacks' and crystalline oxides' values were calculated beforehand in our DFT code, with the same PAW files. A threshold shift is the vacuum step of a blank, which is the same stack with a layer of HfO₂, less this stack's. The learned potential is poor for open 4f shells, so it melted Y in place of Dy, and only the DFT relaxation tells the two apart. There Dy is trivalent, with its 4f electrons held in the core, so their levels are left out of the gap.", "check_against_measurements": "This method missed its check: for six elements, differences between mean shifts were 0.32 V off, where 0.25 was allowed and predicting no change gives 0.44. That supports a large change's direction, and not its size. The other quantities are unchecked. Measured with Dy alone, in other stacks: about −0.25 V from a 1 nm cap, of which an unknown share reached the interface (Van Elshocht et al., Journal of Vacuum Science and Technology B 27, 209, 2009). No measured shift was compared for Ge.", "limits": "There is no silicon channel, gate metal or fixed charge, and the layer was put at the interface by hand. The potentials have no explicit long-range electrostatics. PET-MAD's energies favour large dipoles more than r²SCAN's do, so it probably exaggerates differences between layers. The slab's free faces can set its gap. The melt's height is fixed by an assumed volume for each oxide, which the added thickness mostly repeats.", "note": "This is one small glass. Its step scatters from glass to glass by 0.6 to 1.2 V, depending on the layer, so only the mean of many is a prediction. A state's shares are as our DFT code divides it among the atoms, and another division would give other shares.", "caution": "Some of these results are doubtful; see the notes after them.", "zero_of_the_shifts": "The blank only adds HfO₂ to HfO₂, which should shift nothing, yet its vacuum step lies 0.26 ± 0.05 V from that of the stack with no layer, for an unknown cause. So the zero of these shifts is unsure by about that much, and those from the blank were mostly more negative than the measured ones. This layer's mean shift is negative from the blank and positive from the stack with no layer, so the calculation doesn't show which way it moves a threshold.", "threshold_shift_of_all_cells_V": {"mean": -0.14, "standard_error": 0.072, "cells": 127, "mean_from_the_stack_with_no_layer": 0.128}, "r2SCAN": {"vacuum_step_hafnia_less_silica_eV": -1.646, "slab_gap_eV": 3.628, "highest_filled_state_shares": {"Si": 0.04, "O": 0.95, "Hf": 0.0, "Ge": 0.0, "Dy": 0.0}, "lowest_empty_state_shares": {"Si": 0.01, "O": 0.51, "Hf": 0.38, "Ge": 0.09, "Dy": 0.01}, "threshold_shift_V": 0.228, "largest_force_left_eV_per_angstrom": 0.122, "dopants": {"Dy": {"effective_coordination_number": 4.5, "oxygen_bond_angstrom": 2.183, "share_of_its_oxygens_on_Si": 0.5, "share_of_its_oxygens_on_Hf": 0.4}, "Ge": {"effective_coordination_number": 3.96, "oxygen_bond_angstrom": 1.758, "share_of_its_oxygens_on_Si": 0.29, "share_of_its_oxygens_on_Hf": 0.71}}, "Si_O_Si_bridges": 41, "oxygens_on_one_Si": 15, "O_O_bonds": 0}, "structure_from_the_learned_potentials": {"cell_angstrom": [10.5, 10.5, 29.0], "elements": "Si O O Si Si Si Si O O Si Si O Si O O O O O O Si O O Si O O O O Si O Si O Si O O O O O O Si O O O Si O Si O Si Si O Si O Si Si O O Si O O O O O O O Si O Si O O O O O O O O O Hf Hf Hf O O O Hf O Hf O Hf O Hf Hf Hf O O O Hf O O Hf Hf O O Hf Hf O O O Hf O O Hf O O Hf O O O O O Hf Hf O O Hf O O Hf O O Hf Hf O O O O O O O O O O O Hf O O O Ge Dy O O Ge O Ge Ge Dy O O O Ge O O O Ge O O O O O O", "tags": "00011000001101010111011001100101111101110100111110001101111001001010101012121222221222212211211211212121112211121121212211221222211121121121112211111111111111111111111", "positions_angstrom": [[0.76, 0.581, 5.825], [4.452, 4.374, 7.991], [8.65, 3.185, 6.714], [4.454, 2.2, 10.833], [9.679, 5.418, 10.183], [4.683, 7.5, 6.524], [5.706, 1.906, 5.917], [0.191, 9.733, 6.531], [2.17, 0.05, 5.172], [8.631, 1.666, 6.125], [6.775, 6.789, 10.7], [5.092, 7.395, 10.405], [9.533, 9.768, 7.674], [4.185, 4.288, 12.923], [4.379, 6.017, 5.911], [10.22, 4.521, 11.447], [1.183, 1.844, 6.75], [0.42, 1.918, 10.484], [6.205, 5.675, 11.819], [7.221, 1.343, 11.753], [5.341, 3.475, 5.653], [5.154, 9.738, 9.224], [5.29, 5.452, 13.108], [3.704, 10.429, 7.427], [3.813, 7.754, 7.88], [1.879, 7.51, 17.02], [0.314, 6.551, 9.743], [9.352, 4.511, 7.318], [2.787, 3.875, 6.014], [3.239, 3.051, 13.199], [4.206, 8.718, 5.534], [0.725, 4.84, 18.932], [10.129, 10.095, 9.206], [4.426, 6.771, 13.474], [9.416, 6.402, 14.819], [0.48, 1.877, 16.484], [7.197, 1.58, 5.374], [7.27, 8.181, 11.451], [3.289, 4.284, 9.12], [6.04, 1.886, 10.799], [8.646, 0.603, 7.367], [3.841, 1.356, 9.607], [1.56, 3.396, 6.961], [2.054, 3.38, 8.507], [4.295, 8.298, 9.358], [3.811, 1.819, 12.279], [1.838, 6.818, 10.29], [4.756, 8.25, 14.031], [2.746, 5.717, 9.557], [7.62, 7.162, 7.673], [9.89, 1.242, 5.132], [4.726, 0.668, 8.457], [7.307, 8.976, 12.812], [4.009, 3.689, 10.432], [8.622, 8.436, 7.67], [10.055, 0.518, 10.545], [6.956, 6.815, 9.057], [6.381, 8.411, 14.004], [6.872, 0.016, 12.579], [9.582, 4.357, 8.914], [0.354, 4.46, 6.682], [0.25, 10.311, 11.874], [4.675, 0.869, 5.197], [4.265, 4.461, 6.366], [8.527, 0.99, 10.86], [3.661, 10.243, 5.802], [1.754, 3.371, 12.735], [8.454, 5.859, 7.089], [2.676, 8.324, 9.966], [5.608, 1.663, 7.534], [8.359, 6.054, 10.763], [6.298, 7.531, 6.786], [10.26, 5.42, 20.127], [6.504, 1.608, 23.866], [6.406, 5.032, 17.162], [5.066, 1.607, 22.34], [5.652, 1.695, 18.154], [10.321, 5.102, 22.336], [6.178, 10.356, 22.054], [8.949, 5.101, 23.804], [3.652, 6.862, 21.861], [10.316, 1.607, 22.337], [5.801, 2.19, 16.269], [5.063, 8.608, 22.346], [3.65, 10.36, 21.858], [7.651, 10.356, 23.438], [8.91, 3.347, 21.853], [3.572, 6.853, 19.805], [7.654, 6.855, 23.439], [7.654, 3.352, 23.436], [4.549, 7.235, 18.026], [6.057, 4.918, 14.447], [3.692, 8.612, 23.818], [5.106, 4.07, 15.955], [4.868, 5.106, 20.168], [8.904, 6.857, 21.854], [3.311, 10.207, 19.708], [8.723, 10.334, 19.801], [1.252, 8.607, 23.865], [7.369, 5.727, 19.365], [2.401, 6.857, 23.443], [8.359, 10.198, 16.561], [6.187, 3.355, 22.045], [9.99, 1.36, 20.072], [10.497, 4.888, 17.54], [3.249, 3.162, 19.763], [0.937, 3.355, 22.045], [6.51, 5.103, 23.866], [0.813, 1.419, 18.459], [3.588, 5.396, 16.102], [9.533, 7.325, 17.971], [2.403, 3.355, 23.439], [2.899, 1.862, 17.395], [2.208, 8.316, 19.736], [0.93, 6.857, 22.052], [4.778, 8.596, 20.215], [0.928, 10.358, 22.052], [8.776, 6.948, 19.772], [2.399, 10.358, 23.442], [8.944, 8.607, 23.809], [4.572, 3.587, 18.235], [5.975, 8.749, 18.339], [3.694, 1.607, 23.815], [3.659, 3.353, 21.857], [10.45, 0.109, 13.949], [6.179, 6.858, 22.055], [1.257, 5.104, 23.865], [10.315, 8.608, 22.338], [5.07, 5.104, 22.342], [1.243, 3.317, 19.147], [6.948, 2.97, 19.027], [7.124, 8.724, 16.71], [8.9, 10.358, 21.851], [2.248, 1.388, 20.036], [4.69, 1.616, 20.101], [6.504, 8.606, 23.868], [4.705, 10.265, 18.198], [8.616, 0.861, 14.892], [1.252, 1.61, 23.867], [7.3, 0.347, 18.309], [0.71, 8.509, 18.258], [2.255, 5.443, 19.264], [3.698, 5.106, 23.81], [8.944, 1.602, 23.811], [2.135, 1.801, 15.828], [8.677, 5.436, 16.582], [1.74, 0.678, 14.506], [10.059, 8.715, 20.168], [6.163, 4.527, 18.896], [9.94, 9.236, 15.728], [0.335, 3.0, 11.853], [8.481, 2.528, 14.203], [2.25, 8.992, 12.145], [3.274, 2.842, 14.843], [9.998, 2.144, 13.226], [1.819, 10.189, 18.226], [9.932, 7.93, 14.445], [7.39, 2.547, 12.852], [0.878, 8.674, 13.835], [9.791, 10.244, 18.041], [3.476, 7.042, 16.529], [4.026, 9.35, 13.162], [7.47, 8.592, 19.688], [8.492, 3.663, 15.41], [4.249, 8.288, 15.593], [1.783, 6.95, 11.865], [8.843, 8.99, 13.427]]}, "structure_after_r2SCAN": {"cell_angstrom": [10.5, 10.5, 29.0], "elements": "Si O O Si Si Si Si O O Si Si O Si O O O O O O Si O O Si O O O O Si O Si O Si O O O O O O Si O O O Si O Si O Si Si O Si O Si Si O O Si O O O O O O O Si O Si O O O O O O O O O Hf Hf Hf O O O Hf O Hf O Hf O Hf Hf Hf O O O Hf O O Hf Hf O O Hf Hf O O O Hf O O Hf O O Hf O O O O O Hf Hf O O Hf O O Hf O O Hf Hf O O O O O O O O O O O Hf O O O Ge Dy O O Ge O Ge Ge Dy O O O Ge O O O Ge O O O O O O", "tags": "00011000001101010111011001100101111101110100111110001101111001001010101012121222221222212211211211212121112211121121212211221222211121121121112211111111111111111111111", "positions_angstrom": [[0.76, 0.581, 5.825], [4.452, 4.374, 7.991], [8.65, 3.185, 6.714], [4.529, 2.269, 10.809], [9.679, 5.42, 10.18], [4.683, 7.5, 6.524], [5.706, 1.906, 5.917], [0.191, 9.733, 6.531], [2.17, 0.05, 5.172], [8.631, 1.666, 6.125], [6.77, 6.765, 10.675], [5.088, 7.368, 10.37], [9.533, 9.768, 7.674], [4.429, 4.273, 13.366], [4.379, 6.017, 5.911], [10.243, 4.522, 11.434], [1.183, 1.844, 6.75], [0.573, 1.938, 10.464], [6.175, 5.584, 11.719], [7.312, 1.441, 11.618], [5.341, 3.475, 5.653], [5.14, 9.74, 9.235], [5.45, 5.576, 13.126], [3.704, 10.429, 7.427], [3.813, 7.754, 7.88], [1.668, 7.741, 16.693], [0.298, 6.568, 9.747], [9.352, 4.511, 7.318], [2.787, 3.875, 6.014], [3.325, 3.09, 13.236], [4.206, 8.718, 5.534], [0.308, 4.967, 18.732], [10.18, 10.115, 9.181], [4.54, 6.891, 13.329], [9.356, 6.404, 14.56], [0.56, 2.13, 16.512], [7.197, 1.58, 5.374], [7.211, 8.139, 11.478], [3.286, 4.29, 9.114], [6.121, 2.004, 10.687], [8.646, 0.603, 7.367], [3.881, 1.398, 9.62], [1.56, 3.396, 6.961], [2.054, 3.38, 8.507], [4.286, 8.296, 9.355], [3.989, 1.925, 12.308], [1.834, 6.811, 10.263], [4.766, 8.365, 13.969], [2.722, 5.726, 9.498], [7.62, 7.162, 7.673], [9.89, 1.242, 5.132], [4.726, 0.668, 8.457], [7.309, 9.071, 12.739], [4.009, 3.752, 10.465], [8.622, 8.436, 7.67], [10.155, 0.572, 10.497], [6.966, 6.789, 9.047], [6.377, 8.655, 13.996], [6.919, 0.095, 12.388], [9.582, 4.357, 8.914], [0.354, 4.46, 6.682], [0.301, 10.343, 11.834], [4.675, 0.869, 5.197], [4.265, 4.461, 6.366], [8.638, 1.104, 10.76], [3.661, 10.243, 5.802], [1.945, 3.518, 12.573], [8.454, 5.859, 7.089], [2.664, 8.32, 9.946], [5.608, 1.663, 7.534], [8.364, 6.053, 10.77], [6.298, 7.531, 6.786], [9.825, 5.435, 19.979], [6.097, 1.691, 23.692], [6.172, 5.18, 16.978], [4.659, 1.69, 22.166], [5.348, 1.795, 17.848], [9.915, 5.185, 22.162], [5.772, 10.438, 21.879], [8.542, 5.184, 23.63], [3.246, 6.945, 21.686], [9.909, 1.689, 22.163], [5.685, 2.381, 16.02], [4.657, 8.691, 22.171], [3.244, 10.443, 21.683], [7.245, 10.438, 23.264], [8.504, 3.429, 21.678], [3.138, 6.969, 19.639], [7.247, 6.937, 23.264], [7.248, 3.434, 23.262], [4.201, 7.212, 17.891], [6.295, 5.307, 14.485], [3.286, 8.695, 23.644], [4.962, 4.233, 15.663], [4.347, 5.129, 19.997], [8.497, 6.939, 21.679], [3.034, 10.354, 19.456], [8.373, 10.406, 19.611], [0.845, 8.69, 23.691], [6.804, 6.039, 19.249], [1.995, 6.939, 23.268], [8.119, 10.181, 16.41], [5.78, 3.438, 21.87], [9.585, 1.496, 19.937], [9.944, 4.821, 17.431], [3.072, 3.235, 19.56], [0.531, 3.437, 21.871], [6.103, 5.186, 23.691], [0.468, 1.584, 18.466], [3.393, 5.518, 15.794], [9.31, 7.366, 17.826], [1.996, 3.437, 23.265], [3.134, 1.758, 17.362], [1.893, 8.535, 19.518], [0.524, 6.939, 21.878], [4.419, 8.65, 20.042], [0.522, 10.44, 21.877], [8.448, 7.028, 19.588], [1.992, 10.44, 23.268], [8.538, 8.689, 23.634], [4.292, 3.786, 17.955], [5.673, 8.663, 18.19], [3.288, 1.69, 23.64], [3.253, 3.436, 21.682], [10.469, 0.116, 13.917], [5.772, 6.94, 21.88], [0.851, 5.187, 23.691], [9.909, 8.69, 22.164], [4.664, 5.187, 22.167], [1.089, 3.533, 18.976], [6.554, 3.111, 18.867], [6.978, 8.644, 16.667], [8.494, 10.44, 21.677], [1.914, 1.503, 19.903], [4.379, 1.683, 19.89], [6.098, 8.688, 23.694], [4.555, 10.262, 18.034], [8.656, 0.891, 14.788], [0.845, 1.693, 23.692], [7.085, 0.509, 18.02], [0.442, 8.622, 17.998], [1.646, 5.914, 18.892], [3.291, 5.188, 23.636], [8.538, 1.684, 23.636], [2.154, 1.761, 15.906], [8.32, 5.554, 16.242], [1.709, 0.594, 14.652], [9.703, 8.797, 19.992], [5.81, 4.681, 18.682], [9.83, 9.207, 15.694], [0.472, 3.045, 11.814], [8.579, 2.555, 14.101], [2.221, 8.974, 12.1], [3.16, 2.831, 14.846], [10.158, 2.189, 13.203], [1.495, 10.386, 18.028], [9.89, 7.952, 14.367], [7.518, 2.615, 12.73], [0.852, 8.683, 13.782], [9.51, 10.333, 17.886], [3.242, 7.127, 16.329], [3.989, 9.432, 13.101], [7.147, 8.721, 19.554], [8.494, 3.667, 15.311], [4.236, 8.327, 15.518], [1.83, 6.911, 11.843], [8.846, 9.062, 13.336]]}, "notes_on_the_results": {"known_limit": "Where our DFT code holds a lanthanide's 4f shell in the core, it uses pslibrary's PAW files with an added f projector. That projector was set by agreement with VASP, so a repeat in VASP isn't wholly independent. "}, "run_times": ["melt and quench of 2 cells with the learned potential PET-MAD, 64 runs (167 atoms): 2,056 to 4,812 s each on 4 vCPUs (AMD EPYC, Intel Xeon).", "r²SCAN relaxation in our DFT code, 127 runs (167 atoms): 103 to 2,742 s each on 16 vCPUs (AMD EPYC, Intel Xeon).", "HSE06 single point in our DFT code, 4 runs (167 atoms): 572 to 2,752 s each on 16 vCPUs (AMD EPYC, Intel Xeon)."]}